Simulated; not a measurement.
{"formula": "Sr2RhPd3As4", "space_group": "P-4m2", "property": "orbital make-up of the electronic states", "method": {"name": "r²SCAN, with Löwdin's projections of the states", "program": "our DFT code", "known_error": "In our tests on 61 crystals, our DFT code and VASP agreed within 0.05 eV on a centre and 1 point on a share nine times in ten, but another choice of orbitals often changes a share by 10 to 60% of itself, and typically moves a centre by 0.1 eV, or by 0.3 for an early metal's d and 0.7 for a metal's p."}, "notes": ["Our DFT code projects the states on free atoms' orbitals, made orthogonal by Löwdin's method, and our own script averages over energy, so counts and shares are approximate.", "A shell's centre is the mean energy of the middle 80% of its filled states, over all its element's atoms, and its marks are the means around their 10% and 90% points. Its count includes its share of the bonds, so a formally empty shell has one too.", "Energies are from the Fermi level, and states are counted down to −12 eV, or −17 for As 4s and As 4p. A shell may have gaps between its marks, so its centre is a mean and needn't be a level. Weight in a distant band can pull a mark far out, and the centre too.", "Densities of states are of both spins, and are converged to about 5%, except beside narrow peaks and in dips. Those at the Fermi level are averaged over about 0.1 eV, so beside a steep edge they take in its tail.", "The rest of the states lies in shells that aren't named, such as most elements' outer s, or in no orbital, as between the atoms. Most metals' empty p shells aren't projected on, so their neighbours' counts and shares take in part of that weight.", "The empty d shell of Sr is projected on for the shares, and not for the counts.", "The d shell of Sr is wide enough to take in part of the neighbours' states, so its weight at the Fermi level can be too high."], "structure": {"cell": {"a": 4.432, "c": 10.047}, "sites": [["Sr", "2g", 0, 0.5, 0.2537], ["Rh", "1a", 0, 0, 0], ["Pd", "1b", 0.5, 0.5, 0], ["Pd", "2g", 0, 0.5, 0.6241], ["As", "1c", 0.5, 0.5, 0.5], ["As", "1d", 0, 0, 0.5], ["As", "2g", 0, 0.5, 0.8763]], "relaxed_in": "r²SCAN", "starting_structure": "a calculated one from the Alexandria database"}, "values": {"filled_shells": {"Rh 4d": {"electrons_per_atom": 8.5, "centre_eV": -2.43, "lower_mark_eV": -4.7, "upper_mark_eV": -0.6}, "Pd 4d": {"electrons_per_atom": 9.3, "centre_eV": -3.54, "lower_mark_eV": -5.3, "upper_mark_eV": -1.7}, "As 4s": {"electrons_per_atom": 1.7, "centre_eV": -11.44, "lower_mark_eV": -12.5, "upper_mark_eV": -5.3}, "As 4p": {"electrons_per_atom": 3.8, "centre_eV": -3.74, "lower_mark_eV": -5.8, "upper_mark_eV": -0.7}}, "states_at_the_fermi_level_per_eV_per_atom": 0.59, "mean_states_per_eV_per_atom_in_ranges_from_the_fermi_level": {"−1.5 to 0 eV": 0.55, "−0.3 to 0 eV": 0.6, "0 to 0.3 eV": 0.5, "0 to 1.5 eV": 0.4}, "shares_at_the_fermi_level_percent": {"As 4p": 37, "Rh 4d": 22, "Pd 4d": 19, "Sr 4d": 13, "As 4s": 4, "the rest": 6}, "states_at_the_fermi_level_per_eV_per_atom_of_its_element": {"Sr 4d": 0.37, "Rh 4d": 1.28, "Pd 4d": 0.38, "As 4s": 0.053, "As 4p": 0.54}}, "ground_state": {"method": "r²SCAN", "program": "our DFT code", "energy_above_hull_meV_per_atom": 55, "magnetic_order": "none"}, "notes_on_the_results": {"notes": ["Within 1.5 eV of the Fermi level the density of states, per eV and atom and averaged over about 0.1 eV, is highest (0.65) at −0.40 eV. Within 1.5 eV of the Fermi level it is lowest (0.30) at the upper end of that range."]}, "run_times": {"this_property": ["Our DFT code, r²SCAN single point with density of states, 2 runs (10 atoms, 256 k-points, 1,575-point k-mesh for the density of states): 36 to 41 s each on 16 vCPUs (AMD EPYC).", "Of these, the runs added for the analysis of the shells (methods run: r²SCAN) used 9.6 vCPU-minutes.", "Of these, the runs added for the analysis of the Fermi level (methods run: r²SCAN) used 11 vCPU-minutes.", "A calculation may also rest on runs that weren't added for it."]}}